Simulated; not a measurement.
{"formula": "Sc6SnS4", "space_group": "Cmcm", "property": "relaxed structure and formation energy", "method": {"name": "r²SCAN", "program": "dft", "known_error": "On compounds other than oxides and halides in our tests, it missed measured formation enthalpies by 0.06 eV per atom and volumes by 1.6% on average. Its competing phases and elements may have used any of our builds. Put on one zero, their energies agreed within 0.13 meV per atom in nine of ten, but about one magnetic run in fifty ended in another state."}, "notes": ["A learned potential took the relaxation's first steps, and DFT finished it. No distortion of lower symmetry was looked for, except any that an order of spins or orbitals brings, so the crystal may be unstable against one.", "The values with spin–orbit coupling rest on a further run, with no atom moved. All the others leave it out.", "The hull is built from a list of measured and predicted phases of these elements, in the same method. Most of those were relaxed by a learned potential and then loosely by DFT, which in a few left the potential's cell as it was.", "In our tests the cohesive energies of 22 transition metals missed by 0.4 eV per atom on average, and a compound carries its elements' errors in proportion.", "The states at the Fermi level are averaged over about 0.1 eV.", "A label such as Sc1 counts that element's sites, in the structure's order.", "The formation energy is relative to hcp Sc (ferromagnetic in r²SCAN, unlike the real metal; the moments lower that metal by about 40 meV per Sc atom), grey Sn and orthorhombic S₈.", "Our list of phases has no other structure of this formula, so none was compared."], "values": {"formation_energy_eV_per_atom": -1.717, "energy_above_hull_meV_per_atom": 12, "cohesive_energy_eV_per_atom": 5.28, "band_gap_eV": 0.0, "states_at_fermi_level_per_eV_per_atom": 0.53, "unenhanced_sommerfeld_coefficient_mJ_per_K2_per_mol_of_atoms": 1.25, "density_g_per_cm3": 4.01, "volume_Å3_per_atom": 19.44, "magnetic_order": "none", "formation_energy_with_spin_orbit_eV_per_atom": -1.717, "band_gap_with_spin_orbit_eV": 0.0, "states_at_fermi_level_with_spin_orbit_per_eV_per_atom": 0.53, "dimensions_of_bonding": 3, "is_polar": false, "nearest_neighbours_Å": {"Sc–S": 2.5, "Sc–Sn": 2.92}, "neighbours": {"Sc1": "6 S (2 at 2.55 and 4 at 2.63 Å) and 4 Sc at 3.55 Å [ScS₆ octahedron]", "Sc2": "2 S at 2.50 Å (149° apart), 2 Sn at 2.92 Å and 4 Sc at 3.41 Å", "Sc3": "5 S (3 at 2.59 and 2 at 2.62 Å), 1 Sn at 3.36 Å and 12 Sc at 3.58 to 3.75 Å", "Sc4": "3 S (1 at 2.53 and 2 at 2.57 Å), 2 Sn at 2.98 Å and 10 Sc at 3.40 to 3.71 Å", "Sn": "8 Sc (2 at 2.92, 4 at 2.98 and 2 at 3.36 Å)", "S1": "6 Sc at 2.50 to 2.59 Å", "S2": "6 Sc at 2.53 to 2.63 Å"}, "shortest_distances_of_other_pairs_Å": {"Sn–Sn": 3.71}, "lowest_mixture_of_other_formulas": [{"formula": "ScS", "space_group": "P6_3/mmc", "share_of_atoms": 0.697, "formation_energy_eV_per_atom": -2.123, "structure_is_by_analogy": true}, {"formula": "Sc10Sn6S", "space_group": "P-31m", "share_of_atoms": 0.258, "formation_energy_eV_per_atom": -0.965, "structure_is_from": "our own calculations"}, {"formula": "Sc", "share_of_atoms": 0.045}], "energy_above_that_mixture_meV_per_atom": 12}, "structure": {"cell": {"a": 3.71, "b": 12.295, "c": 18.757}, "sites": [["Sc", "4a", 0, 0, 0], ["Sc", "4c", 0, 0.1463, 0.25], ["Sc", "8f", 0, 0.2729, 0.5842], ["Sc", "8f", 0, 0.4594, 0.1595], ["Sn", "4c", 0, 0.8299, 0.25], ["S", "8f", 0, 0.0916, 0.1219], ["S", "8f", 0, 0.3618, 0.0409]], "relaxed_in": "r²SCAN", "before_relaxation": {"source": "a calculated one from the Alexandria database", "space_group": "Cmcm", "cell": {"a": 3.697, "b": 12.331, "c": 18.86}, "sites": [["Sc", "4a", 0, 0, 0], ["Sc", "4c", 0, 0.144, 0.25], ["Sc", "8f", 0, 0.2735, 0.5841], ["Sc", "8f", 0, 0.4585, 0.1585], ["Sn", "4c", 0, 0.8296, 0.25], ["S", "8f", 0, 0.0912, 0.122], ["S", "8f", 0, 0.3614, 0.0404]]}}, "notes_on_the_results": {"notes": ["Through its 2 to 6 S, each Sc shares edges with 0 to 12 Sc, and corners with 6 to 10 Sc (Sc–S–Sc 85 to 179°). That count leaves out Sn.", "No lower state came from starting with parallel spins. The first, coarse run had moments, which died in the relaxation."]}, "run_times": {"relaxation_and_ground_state": ["The learned potential PET-MAD, first guess at the structure, which DFT may not use (22 atoms): 10 s on 4 vCPUs (Intel Xeon).", "r²SCAN single point, 2 runs (22 atoms): 22 s (20 k-points, spin-polarised) and 23 s (80 k-points, light settings) on 4 vCPUs (AMD EPYC).", "r²SCAN single point, 3 runs (22 atoms): from 14 s (80 k-points, spin-polarised, light settings) to 17 s (216 k-points) on 16 vCPUs (AMD EPYC), summing to 47 s.", "r²SCAN relaxation, 2 runs (22 atoms, 90 k-points, spin-polarised, 7 steps): 50 to 53 s each on 16 vCPUs (AMD EPYC).", "r²SCAN single point with band energies (22 atoms, 216 k-points, bands at 126 k-points): 34 s on 16 vCPUs (AMD EPYC).", "r²SCAN single point with density of states (22 atoms, 54 k-points, 432-point k-mesh for the density of states): 24 s on 16 vCPUs (AMD EPYC).", "r²SCAN+SOC single point with density of states (22 atoms, 54 k-points, 432-point k-mesh for the density of states): 85 s on 16 vCPUs (AMD EPYC).", "Together these used 82 vCPU-minutes."]}}